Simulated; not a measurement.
{"formula": "BaInCl3", "space_group": "P2_1/m", "property": "refractive index and optical absorption", "method": {"name": "r²SCAN+rVV10 by independent particles, moved to HSE06's gap, without excitons, local fields, phonons or spin–orbit coupling", "program": "dft", "known_error": "In our tests on 54 crystals with direct gaps over 1.2 eV, it missed the refractive index measured below the gap by 3% on average, while Abbe numbers were about a quarter too high, and absorption near the edge was often only half the measured."}, "notes": ["The onsets rest on HSE06's gap, which is too narrow in such halides, and leave out excitons, which lower a real edge and so take back part of that error. In our tests on five, that gap lay from 1.5 eV under the measured edge of absorption to 0.3 above it.", "Coordinates of k are in the reciprocal axes of the conventional cell.", "The remaining notes are on the crystal's structure and ground state.", "The gap of a halide in r²SCAN+rVV10 is typically 25 to 35% too narrow, by our tests."], "values": {"refractive_index_at_long_wavelengths": 1.91, "electronic_permittivity": 3.64, "refractive_index_at_589_nm": 1.97, "refractive_index_at_589_nm_by_polarisation": {"at 3° from c": 1.95, "along b": 1.97, "nearly perpendicular to the bc plane": 1.99}, "birefringence_at_long_wavelengths": 0.03, "birefringence_at_589_nm": 0.034, "abbe_number": 20, "onset_of_direct_absorption_at_1_per_μm_eV": 4.11, "onset_above_band_gap_eV": 0.06, "onset_of_direct_absorption_at_10_per_μm_eV": 4.47, "direct_absorption_at_589_nm_per_μm": 0, "efficiency_of_an_ideal_solar_cell_0.5_μm_thick_by_direct_absorption_percent": 0.0}, "structure": {"cell": {"a": 8.56, "b": 4.348, "c": 9.195, "beta": 112.76}, "sites": [["Ba", "2e", 0.0136, 0.25, 0.2499], ["In", "2e", 0.5333, 0.25, 0.2822], ["Cl", "2e", 0.1729, 0.25, 0.9975], ["Cl", "2e", 0.1684, 0.25, 0.6188], ["Cl", "2e", 0.6861, 0.25, 0.6354]], "relaxed_in": "r²SCAN+rVV10", "starting_structure": "a calculated one from the Alexandria database"}, "ground_state": {"method": "r²SCAN+rVV10", "program": "dft", "energy_above_hull_meV_per_atom": 60, "magnetic_order": "none"}, "notes_on_the_results": {"notes": ["Every transition is moved up by 0.60 eV, which makes the least direct gap 4.11 eV, as in HSE06. The band gap in HSE06 is 4.05 eV, and without phonons nothing is absorbed between the two.", "The transition across r²SCAN+rVV10's least direct gap, at a point near k = (0.1, 0, −0.04), is weak: its Kane energy 2|p|²/m is 0.59 eV, as a mean over polarisations. The first transition at that point whose mean Kane energy is 1 eV or more lies 1.40 eV higher.", "Some polarisation reaches 1 per μm at 4.11 eV, and at 4.47 eV all of them do, a spread of 0.37 eV. The first polarisation lies at 34° from c and the last at 50° from a, 84° apart.", "Up to 11 eV, the mean ε₂, smoothed by 0.1 eV, has peaks of 3.1 at 4.7 eV, 3.8 at 5.4 eV, 5.4 at 6.4 eV and 3.9 at 8.6 eV."]}, "run_times": {"this_property": ["HSE06 single point with band energies (10 atoms, 30 k-points, bands at 10 k-points): 18 s on 16 vCPUs (Intel Xeon).", "r²SCAN+rVV10 single point with independent-particle optics (10 atoms, 60 k-points, 30-point k-mesh for the optics, 110 bands, k·p interpolation between the k-points): 60 s on 4 vCPUs (Intel Xeon).", "r²SCAN+rVV10 single point with independent-particle optics (10 atoms, 60 k-points, 1 k-point for the optics, 37 empty bands): 38 s on 4 vCPUs (Intel Xeon).", "Together these used 11 vCPU-minutes."]}}